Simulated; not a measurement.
{"formula": "MnHfO4", "space_group": "P2/c", "property": "dielectric response", "method": {"name": "r²SCAN+U (U = 1.7 eV on Mn) finite displacements for the vibrations and the Born charges, by forces and Berry phases, and HSE06 perturbation theory for the electronic permittivity, at 0 K, in its magnetic order", "program": "dft", "known_error": "In our tests of this method on magnetic insulators in which HSE06 gave a value, most of them with a U, the electronic permittivity was typically 5% from the measured one (12 crystals, whose mean errors reached 10%), and the static one typically 7% (15, many measured at room temperature, whose mean errors reached 21%)."}, "notes": ["Perturbation theory here doesn't take r²SCAN with spin, so the electronic permittivity is HSE06's, on the same structure.", "The indices and the reflectance, at normal incidence, hold well below the gap and above the vibrations, and the polarisability is by Clausius and Mossotti's relation. A single permittivity is a mean over directions, and the single index and the reflectance follow from the mean electronic permittivity. The principal indices are listed lowest first, and the birefringence is their spread.", "Tensors have x along a and y in the plane of a and b, and a Born tensor is that of the atom at its site's listed position, with a row for each direction of the field. An element's sites are numbered in the structure's order.", "The listed frequencies are harmonic, at Γ and transverse, with each degenerate set given once. Stability away from Γ wasn't calculated.", "The values leave out spin–orbit coupling.", "The remaining notes are on the crystal's structure and ground state.", "In our tests on oxides, the gap in r²SCAN with a U missed measured ones by 0.5 eV on average, and was about as often too wide as too narrow.", "r²SCAN+U can choose the wrong magnetic order, or give one to a crystal that really has none."], "structure": {"cell": {"a": 4.744, "b": 5.22, "c": 5.016, "beta": 97.87}, "sites": [["Mn", "2e", 0, 0.1629, 0.25], ["Hf", "2f", 0.5, 0.7132, 0.25], ["O", "4g", 0.23, 0.0826, 0.9757], ["O", "4g", 0.259, 0.4033, 0.4015]], "relaxed_in": "r²SCAN+U (U = 1.7 eV on Mn)", "starting_structure": "a calculated one from the Alexandria database"}, "values": {"static_permittivity": 25.0, "electronic_permittivity": 5.89, "ionic_permittivity": 19.2, "refractive_index": 2.43, "principal_refractive_indices": [2.35, 2.38, 2.545], "birefringence": 0.194, "reflectance_below_the_gap": 0.173, "electronic_polarisability_Å3_per_formula_unit": 9.1, "static_permittivity_tensor": [[31.5, 0, 9.4], [0, 18.1, 0], [9.4, 0, 25.5]], "electronic_permittivity_tensor": [[5.9, 0, 0.37], [0, 5.52, 0], [0.37, 0, 6.24]], "born_charges_e": [{"site": "Mn", "mean": 4.27, "tensor": [[4.03, 0, 0.57], [0, 3.94, 0], [0.51, 0, 4.83]]}, {"site": "Hf", "mean": 5.83, "tensor": [[6.23, 0, -0.1], [0, 5.21, 0], [0.28, 0, 6.04]]}, {"site": "O1", "mean": -2.38, "tensor": [[-2.54, -0.57, 0.7], [-0.66, -1.89, -0.05], [0.69, -0.3, -2.73]]}, {"site": "O2", "mean": -2.66, "tensor": [[-2.59, -1.11, -0.93], [-1.3, -2.69, -0.21], [-1.09, 0.02, -2.71]]}], "infrared_active_frequencies_cm-1": [74, 174, 196, 271, 318, 367, 374, 429, 497, 514, 534, 575, 613, 650, 695], "permittivity_that_each_adds": [6.42, 2.26, 2.85, 0.11, 0.03, 0.05, 0.79, 2.46, 1.8, 0.88, 0.67, 0.77, 0.01, 0.05, 0.0], "other_optical_frequencies_cm-1": [92, 129, 135, 247, 268, 295, 337, 363, 363, 417, 491, 495, 546, 574, 644, 657, 680, 762], "highest_polar_longitudinal_frequency_cm-1": 778}, "ground_state": {"method": "r²SCAN+U", "program": "dft", "energy_above_hull_meV_per_atom": 50, "magnetic_order": "antiferromagnetic"}, "notes_on_the_results": {"notes": ["Of the 19.2 that the ions add to the mean permittivity, 6.42 comes from the vibration at 74 cm⁻¹ (kinetic energy 73% O and 18% Hf), 2.85 from that at 196 cm⁻¹ (48% O, 33% Hf and 20% Mn) and 2.46 from that at 429 cm⁻¹ (63% O and 36% Mn). The polar vibrations' mean frequency, weighted by what each adds and taken over inverse squares, is 118 cm⁻¹.", "The lowest optical vibration's kinetic energy is 73% O and 18% Hf, and the highest one's 98% O.", "The structure's symmetry forbids piezoelectricity.", "For comparison, the crystal was relaxed again and calculated wholly in PBEsol, with a U of 3.9 eV on Mn. Its volume there is 1.1% smaller. Its gap on the k-mesh is then 1.40 eV. That gives a mean electronic permittivity of 7.33 and a static one of 21.9, with the lowest vibration at 95 cm⁻¹. That relaxation, and any run in PBEsol with phonons or Berry phases, count in this record's times, but not in its values."]}, "run_times": {"this_property": ["r²SCAN+U finite-difference Γ-point phonons with their ground state (24 atoms, 75 k-points, spin-polarised): 17 min on 16 vCPUs (Intel Xeon).", "r²SCAN+U single point with Berry-phase polarisation, 19 runs (24 atoms, 96 k-points, spin-polarised): 33 to 95 s each on 16 vCPUs (Intel Xeon), summing to 19 min.", "HSE06 single point (24 atoms, 24 k-points, spin-polarised): 92 s on 16 vCPUs (Intel Xeon).", "HSE06 DFPT permittivity and Born charges with their ground state (24 atoms, 24 k-points, further k-points of its own for the field's response, spin-polarised): 13 min on 32 vCPUs (Intel Xeon).", "PBEsol+U single point (24 atoms, 40 k-points, spin-polarised): 20 s on 4 vCPUs (AMD EPYC).", "PBEsol+U single point (24 atoms, 168 k-points, spin-polarised): 27 s on 16 vCPUs (AMD EPYC).", "PBEsol+U relaxation (24 atoms, 40 k-points, spin-polarised, 8 steps): 19 s on 16 vCPUs (AMD EPYC).", "PBEsol+U single point with band energies, 2 runs (24 atoms, 168 k-points, spin-polarised): 21 s (bands at 17 k-points) and 31 s (bands at 93 k-points) on 16 vCPUs (AMD EPYC).", "PBEsol+U DFPT Γ-point phonons, permittivity and Born charges with their ground state (24 atoms, 75 k-points, further k-points of its own for the field's response, spin-polarised): 8.6 min on 16 vCPUs (Intel Xeon).", "Together these used 20 vCPU-hours."]}}